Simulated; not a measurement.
{"formula": "CdAl4As4Se", "space_group": "R3m", "property": "Seebeck coefficient against doping and temperature", "of": {"carriers": "electrons"}, "method": {"name": "Boltzmann equation at a constant relaxation time, on r²SCAN's bands with spin–orbit coupling", "program": "The DFT code and BoltzTraP2 26.3.1", "known_error": "In our only tests with gaps over 1 eV in r²SCAN, on three oxides and TiCoSb, whose gaps reach 2.2 eV, it fell short of all 14 measured coefficients, typically by a third. Our checks add no k-points between the lines that a note describes, so a value can occasionally be off by several times what they show, above all where many bands cross near an edge, as in a supercell."}, "notes": ["Each mass is that of one parabolic band with as many electrons and the same conductivity or Seebeck coefficient.", "The values without an axis are for grains of all orientations side by side.", "While one sign of carrier conducts, the coefficient depends on how the relaxation time changes with energy, and not on its length. The second set of values has scattering in proportion to the density of states, which in doped crystals missed measurements by more, nearly always falling short, and sometimes had the wrong sign.", "The highest power factor is sought among the dopings of 10¹⁷ to 10²¹ per cm³ that give the coefficient the carriers' own sign, and leave the Fermi level within 0.5 eV of the gap.", "Doping only moves the Fermi level in the static crystal's bands, which is crude at 10²¹ per cm³. Phonon drag and polarons are left out, and whether the crystal can be so doped or so heated isn't calculated.", "The remaining notes are on the crystal's structure and ground state.", "The gap in r²SCAN is typically 20 to 30% too narrow, by our tests."], "values": {"net_doping_per_cm3": [1e+18, 1e+19, 1e+20, 1e+21], "seebeck_coefficient_microvolt_per_K": {"300 K": [-475, -280, -113, -24], "600 K": [-569, -372, -185, -52], "900 K": [-622, -425, -233, -84]}, "seebeck_coefficient_with_scattering_by_density_of_states_microvolt_per_K": {"300 K": [-424, -230, -71, -14], "600 K": [-516, -319, -140, -26], "900 K": [-572, -375, -187, -40]}, "seebeck_coefficient_by_axis_microvolt_per_K": {"a": {"300 K": [-479, -284, -119, -23], "600 K": [-576, -378, -192, -50], "900 K": [-628, -430, -237, -81]}, "c": {"300 K": [-463, -267, -93, -32], "600 K": [-544, -346, -159, -66], "900 K": [-600, -403, -214, -101]}}, "conductivity_over_relaxation_time_1e18_per_ohm_m_s": {"300 K": [0.077, 0.76, 7.1, 55], "600 K": [0.07, 0.7, 6.7, 54], "900 K": [0.065, 0.65, 6.3, 54]}, "conductivity_over_relaxation_time_by_axis_1e18_per_ohm_m_s": {"a": {"300 K": [0.087, 0.86, 8.4, 70], "600 K": [0.083, 0.83, 8.1, 69], "900 K": [0.08, 0.79, 7.8, 68]}, "c": {"300 K": [0.056, 0.55, 4.7, 24], "600 K": [0.044, 0.43, 3.8, 25], "900 K": [0.036, 0.36, 3.3, 26]}}, "undoped_seebeck_coefficient_microvolt_per_K": {"900 K": -491}, "undoped_seebeck_coefficient_with_scattering_by_density_of_states_microvolt_per_K": {"900 K": -563}, "undoped_seebeck_coefficient_by_axis_microvolt_per_K": {"a": {"900 K": -486}, "c": {"900 K": -513}}, "undoped_conductivity_over_relaxation_time_1e18_per_ohm_m_s": {"900 K": 8.2e-05}, "undoped_conductivity_over_relaxation_time_by_axis_1e18_per_ohm_m_s": {"a": {"900 K": 0.0001}, "c": {"900 K": 4.4e-05}}, "undoped_carriers_of_each_sign_per_cm3": {"900 K": 880000000000000.0}, "fermi_level_above_the_conduction_band_bottom_eV": {"300 K": [-0.08, -0.01, 0.08, 0.37], "600 K": [-0.21, -0.09, 0.05, 0.36], "900 K": [-0.37, -0.19, 0.01, 0.35]}, "conductivity_mass_in_electron_masses": {"300 K": [0.37, 0.37, 0.39, 0.52], "600 K": [0.4, 0.4, 0.42, 0.52], "900 K": [0.43, 0.43, 0.45, 0.52]}, "seebeck_mass_in_electron_masses": {"300 K": [0.87, 0.87, 0.9, 0.8], "600 K": [0.9, 0.9, 0.91, 0.88], "900 K": [0.91, 0.91, 0.91, 0.98]}, "highest_power_factor_over_relaxation_time_1e10_W_per_m_K2_s": {"300 K": 9.3, "600 K": 24, "900 K": 41}, "doping_at_that_power_factor_per_cm3": {"300 K": 8e+19, "600 K": 2e+20, "900 K": 3e+20}, "seebeck_coefficient_at_that_power_factor_microvolt_per_K": {"300 K": -129, "600 K": -144, "900 K": -147}, "gap_of_these_bands_eV": 1.84}, "structure": {"cell": {"a": 4.05, "c": 50.354}, "sites": [["Cd", "3a", 0, 0, 0], ["Al", "3a", 0, 0, 0.1964], ["Al", "3a", 0, 0, 0.4], ["Al", "3a", 0, 0, 0.5944], ["Al", "3a", 0, 0, 0.7982], ["As", "3a", 0, 0, 0.0512], ["As", "3a", 0, 0, 0.2455], ["As", "3a", 0, 0, 0.4491], ["As", "3a", 0, 0, 0.8473], ["Se", "3a", 0, 0, 0.642]], "relaxed_in": "r²SCAN", "starting_structure": "a calculated one, made by putting other elements into a structure from the Materials Project or the Crystallography Open Database and relaxing it with the learned potential PET-OMat"}, "ground_state": {"method": "r²SCAN", "program": "dft", "energy_above_hull_meV_per_atom": 11, "magnetic_order": "none"}, "notes_on_the_results": {"notes": ["The bands have a gap of 1.84 eV, against a gap of 1.94 eV without spin–orbit coupling.", "The sums count the calculated bands' states within 1.2 eV of the band edges, with BoltzTraP2's limit on the Fermi function's argument (fd._FD_XMAX) set to 60. For the second set, our script finds the mean squared velocity at each energy in bins of 0.005 meV, on up to eight randomly shifted k-meshes.", "BoltzTraP2 interpolated the bands from 1,526 k-points that symmetry leaves distinct, and misses further points near the edges by about 1 meV. The crystal's lattice planes lie up to 16.8 Å apart, so each k-point near a band edge was put on a line of 16 across the zone, at right angles to those planes. As a check, the sums were repeated with lines of half as many, and with a Fourier series that is smoother from one line to the next, each time with other random shifts. That changes the given tables of Seebeck coefficients and conductivities by 1% or less, with a coefficient's size taken as at least 86 μV/K and at most 500.", "The undoped values hang on the gap, and the coefficient above all on the assumption that electrons and holes have the same relaxation time. At 900 K they hold only for a perfect crystal, since a real one's defects can outnumber so few carriers. At 300 and 600 K so few carriers cross the gap that they aren't given."]}, "run_times": {"this_property": ["r²SCAN+SOC single point with band energies, 9 runs (10 atoms, 49 k-points): from 23 s (bands at 24 k-points) to 13 min (bands at 218 k-points) on 16 vCPUs, summing to 25 min.", "BoltzTraP2, band interpolation and Boltzmann transport, 3 runs (10 atoms, 32 bands): from 48 s (774 irreducible k-points) to 93 s (1,526 irreducible k-points) on 4 vCPUs, summing to 3.6 min.", "Together these used 6.9 vCPU-hours."]}}